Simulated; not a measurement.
{"formula": "Ni2O(SO4)", "space_group": "C2/m", "property": "lattice thermal conductivity", "of": {"temperature_K": 600}, "method": {"name": "the phonons' Boltzmann equation with three-phonon, four-phonon and isotope scattering but none by spins, and wave-like tunnelling between branches, on forces from r²SCAN+U", "program": "The DFT code, phono3py 4.13 and FourPhonon 1.3, with our own scripts for the force constants", "known_error": "In our tests near 300 K, some in PBEsol, crystals that were too anharmonic for this method or had imaginary modes came out at 0.3 to 4 times the measured value."}, "notes": ["The crystal is taken as perfectly ordered, and any mixing of its elements on one kind of site, as in a solid solution, would usually lower the conductivity, and greatly if their masses differ widely.", "The forces are those of the antiferromagnetic state that was calculated, at 0 K. Heat that the spins carry is left out, and so is their scattering of phonons. That scattering would lower the lattice's part, above all where the spins are disordered. In our test at 300 K, MnF₂, MnO and MnTe, and NiO and Fe₂O₃ with a U, came out at 0.7 to 1.4 times their measured conductivities, but Cr₂O₃ at 3.4 times.", "An element's sites are numbered in the order in which the structure lists them.", "Wavevectors q are in the reciprocal axes of the conventional cell.", "The remaining notes are on the crystal's structure and ground state.", "In our tests on oxides of divalent Mn or Ni, the gap in r²SCAN with a U was mostly too narrow, by up to 1.8 eV.", "r²SCAN+U can choose the wrong magnetic order, or give one to a crystal that really has none."], "caution": "Some of these results are doubtful; see the notes after them.", "values": {"conductivity_W_per_m_K": null}, "structure": {"cell": {"a": 9.382, "b": 6.318, "c": 7.553, "beta": 119.96}, "sites": [["Ni", "4e", 0.25, 0.25, 0], ["Ni", "4i", 0.0617, 0, 0.217], ["S", "4i", 0.386, 0, 0.7012], ["O", "4i", 0.1545, 0, 0.0391], ["O", "4i", 0.2799, 0, 0.4807], ["O", "4i", 0.2894, 0, 0.8085], ["O", "8j", -0.0044, 0.3103, 0.7651]], "relaxed_in": "r²SCAN+U (U = 2.4 eV on Ni)", "starting_structure": "a calculated one from the Open Quantum Materials Database"}, "ground_state": {"method": "r²SCAN+U", "program": "dft", "energy_above_hull_meV_per_atom": 68, "magnetic_order": "antiferromagnetic"}, "notes_on_the_results": {"notes": ["The conductivity isn't settled, since the calculation gives its phonons a mean width of 16.3% of their frequencies, counting none as over 100%, which is too wide for the method, whose limit is 8%. That width may be the method's error, since the crystal has stiff bonds, with phonons up to 1297 cm⁻¹, and where such bonds swing, as in a molecular ion, this method can overstate four-phonon scattering. Without four-phonon scattering, whose calculated rates are unsure once they are so high, the mean width would be 6.2%. The fitted force constants give no imaginary phonon.", "The solution itself came to 1.24 W/(m K), as a mean over directions. That and the figures below may be far off, and count as no values. In our tests, crystals that were too anharmonic mostly came out at 0.4 to 0.9 times their measured conductivities, but CuI at 4 times. The force constants were fitted to the forces in 46 randomly displaced supercells, with Born charges found by perturbation theory with PBEsol+U, on the crystal as relaxed in that, with a U of 6.2 eV on Ni.", "By direction, the solution came to 1.19 W/(m K) along a, 1.52 along b and 0.88 along c, and its principal values are 0.88, 1.33 and 1.52. The lowest lies 4° from c.", "The heat capacity is 2.99 MJ/(m³ K). In displacements as large as classical thermal motion's, the cubic forces are 19% of the harmonic ones. The strongest bonds set that figure, which says little of a loosely held atom. Over all the modes, most of which carry little heat, the phonons' widths are on average 16.3% of their frequencies, and would be 6.2% without four-phonon scattering. Four-phonon collisions make 33% of the scattering of those that carry the heat.", "Half of the heat is carried by phonons below 57 cm⁻¹, and nine tenths below 491, in a spectrum that reaches 1297 and whose widest gap runs from 695 to 982. Half is carried by free paths of over 6.9 nm, in modes that hold 0.35% of the heat capacity. Half is carried by phonons that are faster than 3.0 km/s, and half by those that live longer than 1.7 ps. These medians follow whichever modes still carry the heat, so more scattering can raise them.", "By frequency, in steps of 100 cm⁻¹ from zero, the shares of the heat are 71, 8, 8, 3, 1, 3 and 3%, with 3% above 700. By branch, counted from the lowest at each wavevector, the first 6 carry 21, 25, 24, 1, 1 and 1%, and the other 42 together 28%.", "These are the 8 modes with the largest shares of the heat on this mesh of 490 wavevectors, each with its number of equivalent wavevectors, its frequency, speed and lifetime, and their joint share: branch 3 at q = (0, 1/7, 0), ×2, 57 cm⁻¹, 7.1 km/s, 5.5 ps, 6.7%; branch 2 at q = (0, 0, 1/7), ×2, 19 cm⁻¹, 3.0 km/s, 25 ps, 4.9%; branch 3 at q = (0, 1/7, 1/7), ×4, 67 cm⁻¹, 6.5 km/s, 2.2 ps, 3.7%; branch 3 at q = (1/5, 0, −1/7), ×2, 39 cm⁻¹, 5.0 km/s, 5.2 ps, 3.1%; branch 2 at q = (1/5, 1/7, −1/7), ×4, 40 cm⁻¹, 3.7 km/s, 5.3 ps, 2.9%; branch 3 at q = (0, 0, 1/7), ×2, 45 cm⁻¹, 6.4 km/s, 2.9 ps, 2.6%; branch 2 at q = (0, 1/7, 0), ×2, 28 cm⁻¹, 3.6 km/s, 7.7 ps, 2.5%; branch 3 at q = (1/5, 1/7, −1/7), ×4, 63 cm⁻¹, 6.5 km/s, 1.4 ps, 2.4%. The modes nearest Γ also stand for the longer waves that the mesh misses, so their shares, and those of the lowest frequencies, depend on the mesh. The four-phonon rates are sampled at random, so the lifetime and share of a mode that is scattered mostly that way can be far off.", "It would be 48% higher without four-phonon scattering, the same with one isotope of each element, and the same by relaxation times. Tunnelling between modes gives 45% of it, or 0.56 W/(m K), which is left out of the shares of the heat above. Our own correction for the longest sound waves, which phono3py's mesh samples poorly, gives 10% of the conductivity. In grains of 100 nm, whose walls scatter every phonon, it is 1.15 W/(m K), or 93% as much. That includes 0.56 W/(m K) of tunnelling, which was calculated again with the walls' scattering added to the modes' widths. Of the heat in those grains, tunnelling aside, half is carried below 61 cm⁻¹ and nine tenths below 575, and the lowest three branches carry 66%. With tunnelling, the conductivity within such a grain is 1.09 W/(m K) along a, 1.42 along b and 0.82 along c. Tunnelling isn't calculated again for the mean values without four-phonon scattering and with one isotope of each element, but is held at 0.56 W/(m K).", "By the fitted force constants, the lowest optical mode at Γ is 86 cm⁻¹, with 92% of its kinetic energy on Ni (86% on Ni1); and the lowest mode of the waves that double the cell, at the zone-boundary point q = (1, 0, 0), is 39 cm⁻¹, with 78% of its kinetic energy on Ni (67% on Ni1 and 11% on Ni2) and 14% on O. Under 40 cm⁻¹ the fit can be off by tens of cm⁻¹, and can hide a weak instability. A mode can be low because its atoms are heavy, so these shares needn't show which atom is held most loosely.", "At 600 K its phonons are strongly damped. Heat then also shifts their frequencies, which is left out, and can change the value by a third or more. The widths and the four-phonon share may be too high, and the conductivity too low, since the crystal has stiff bonds, with phonons up to 1297 cm⁻¹, and where such bonds swing, as in a molecular ion, this method can overstate four-phonon scattering.", "A separate calculation of its harmonic spectrum, by frozen waves, found no imaginary mode at its own wavevectors."]}, "run_times": {"this_property": ["Drawing of randomly displaced supercells: 3 s on 4 vCPUs (AMD EPYC).", "r²SCAN+U single point, 50 runs (spin-polarised): from 18 s (96 atoms, 2 k-points) to 2.1 min (160 atoms, 6 k-points) on 16 vCPUs (AMD EPYC), summing to 44 min.", "PBEsol+U single point (32 atoms, 30 k-points, spin-polarised): 32 s on 4 vCPUs (AMD EPYC).", "PBEsol+U single point (32 atoms, 96 k-points, spin-polarised): 20 s on 16 vCPUs (AMD EPYC).", "PBEsol+U relaxation (32 atoms, 30 k-points, spin-polarised, 6 steps): 23 s on 16 vCPUs (AMD EPYC).", "PBEsol+U single point with band energies, 2 runs (32 atoms, 96 k-points, spin-polarised): 29 s (bands at 21 k-points) and 39 s (bands at 73 k-points) on 16 vCPUs (AMD EPYC).", "PBEsol+U DFPT permittivity and Born charges with their ground state (32 atoms, 42 k-points, further k-points of its own for the field's response, spin-polarised): 89 s on 16 vCPUs (AMD EPYC).", "phono3py and FourPhonon, phonon Boltzmann transport with three-phonon scattering and randomly sampled four-phonon processes, after a fit of force constants to given forces (16 atoms, 490 three-phonon q-points): 5.6 min on 16 vCPUs (AMD EPYC).", "Together these used 14 vCPU-hours."]}}